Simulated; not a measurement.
{"formula": "MnFe2Pt5", "space_group": "Cmmm", "property": "plasma frequency and Fermi velocity", "method": {"name": "r²SCAN", "program": "The DFT code and BoltzTraP2 26.3.1", "known_error": "In our tests on 28 metals, its plasma frequencies missed the measured ones by 13% in the median and were mostly too high, most of all in the magnets Fe and FeSn, at 1.7 and 2.6 times the measured."}, "notes": ["BoltzTraP2 interpolated the bands from 405 irreducible k-points. The sums over the Fermi surface are at 300 K, without spin–orbit coupling. The plasma frequency is Drude's, unscreened. All electrons are taken to have one mean free path λ, which isn't calculated. Correlations that make electrons heavier are left out.", "These are the figures of the magnetic order that is given, and can change much with that order.", "The remaining notes are on the crystal's structure and ground state.", "r²SCAN puts the magnetic metals Cr, Fe and Co too low in energy beside many of their compounds, so one that has been made can seem unstable, most of all where that element is among its competing phases.", "r²SCAN can give a metal moments that are too large, or that the real one lacks, and can choose the wrong order."], "structure": {"cell": {"a": 7.558, "b": 7.825, "c": 3.922}, "sites": [["Mn", "2a", 0, 0, 0], ["Fe", "4j", 0, 0.2604, 0.5], ["Pt", "2b", 0.5, 0, 0], ["Pt", "4e", 0.25, 0.25, 0], ["Pt", "4h", 0.2361, 0, 0.5]], "relaxed_in": "r²SCAN", "starting_structure": "a calculated one from the Open Quantum Materials Database"}, "values": {"plasma_frequency_eV": 2.49, "rms_fermi_velocity_1e5_m_per_s": 2.57, "resistivity_times_mean_free_path_1e-16_ohm_m2": 22.7, "lowest_plasma_frequency_eV": 2.08, "highest_plasma_frequency_eV": 3.04, "resistivity_times_mean_free_path_along_best_axis_1e-16_ohm_m2": 16.0, "resistivity_times_mean_free_path_along_worst_axis_1e-16_ohm_m2": 30.1}, "ground_state": {"method": "r²SCAN", "program": "dft", "energy_above_hull_meV_per_atom": 14, "magnetic_order": "antiferromagnetic"}, "notes_on_the_results": {"notes": ["The plasma frequency is 3.04 eV along c, 2.24 along a and 2.08 along b, with a root mean square of 2.49. On their own k-mesh, these sums have 0.52 states per eV and atom at the Fermi level.", "The resistivity times λ is 16.0 × 10⁻¹⁶ Ω m² along c, 27.7 along a and 30.1 along b, with a harmonic mean of 22.7."]}, "run_times": {"this_property": ["r²SCAN single point with band energies, 6 runs (16 atoms, 400 k-points, spin-polarised): from 57 s (bands at 66 k-points) to 2.2 min (bands at 320 k-points) on 16 vCPUs, summing to 8.2 min.", "BoltzTraP2, band interpolation and Boltzmann transport, 3 runs (16 atoms, 18 bands): from 4 s (66 irreducible k-points) to 7 s (405 irreducible k-points) on 4 vCPUs (AMD EPYC), summing to 15 s.", "Together these used 2.2 vCPU-hours."]}}